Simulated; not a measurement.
{"material": "amorphous SiO₂/largely crystalline HfO₂ with an oxide layer of 50% Be and 50% Zr", "family": "dipole layers between amorphous silica and largely crystalline hafnia", "design": {"dopant": "Zr", "codopant": "Be", "share": 50}, "added_cations_1e14_per_cm2": {"Be": 3.63, "Zr": 3.63}, "method": "Learned potentials made this structure. NEP89 quenched the two films, and PET-MAD relaxed them, and then, with every mass set to 25 u, melted the middle of the stack at 5000 K, held it at 3200 K for 4.5 ps, cooled it to 1400 K in 9 ps and then to 100 K, and relaxed it. r²SCAN at 500 eV (PAW, Γ point, dipole correction) then relaxed it for up to 12 steps, towards 0.12 eV/Å. Atoms tagged 0 stayed where the potentials put them, and those tagged 2 moved as one body. The undoped stacks' and crystalline oxides' values were calculated beforehand in the DFT code, with the same PAW files. A threshold shift is the vacuum step of a blank, which is the same stack with a layer of HfO₂, less this stack's.", "check_against_measurements": "This method missed its check: for six elements, differences between mean shifts were 0.32 V off, where 0.25 was allowed and predicting no change gives 0.44. That supports a large change's direction, and not its size. The other quantities are unchecked. No measured shift was compared for Be. No measured shift was compared for Zr.", "limits": "There is no silicon channel, gate metal or fixed charge, and the layer was put at the interface by hand. The potentials have no explicit long-range electrostatics. PET-MAD's energies favour large dipoles more than r²SCAN's do, so it probably exaggerates differences between layers. The slab's free faces can set its gap. The melt's height is fixed by an assumed volume for each oxide, which the added thickness mostly repeats.", "note": "This is one small glass. Its step scatters from glass to glass by 0.6 to 1.2 V, depending on the layer, so only the mean of many is a prediction. A state's shares are as the DFT code divides it among the atoms, and another division would give other shares.", "zero_of_the_shifts": "The blank only adds HfO₂ to HfO₂, which should shift nothing, yet its vacuum step lies 0.26 ± 0.05 V from that of the stack with no layer, for an unknown cause. So the zero of these shifts is unsure by about that much, and those from the blank were mostly more negative than the measured ones.", "threshold_shift_of_all_cells_V": {"mean": 0.034, "standard_error": 0.067, "cells": 128, "mean_from_the_stack_with_no_layer": 0.299}, "r2SCAN": {"vacuum_step_hafnia_less_silica_eV": -2.054, "slab_gap_eV": 3.935, "highest_filled_state_shares": {"O": 0.95, "Si": 0.03, "Hf": 0.0, "Be": 0.02, "Zr": 0.01}, "lowest_empty_state_shares": {"O": 0.39, "Si": 0.0, "Hf": 0.61, "Be": 0.0, "Zr": 0.0}, "threshold_shift_V": 0.377, "largest_force_left_eV_per_angstrom": 0.083, "dopants": {"Be": {"effective_coordination_number": 2.92, "oxygen_bond_angstrom": 1.568, "share_of_its_oxygens_on_Si": 0.8, "share_of_its_oxygens_on_Hf": 0.1}, "Zr": {"effective_coordination_number": 4.73, "oxygen_bond_angstrom": 2.052, "share_of_its_oxygens_on_Si": 0.65, "share_of_its_oxygens_on_Hf": 0.29}}, "Si_O_Si_bridges": 39, "oxygens_on_one_Si": 18, "O_O_bonds": 0}, "structure_from_the_learned_potentials": {"cell_angstrom": [10.5, 10.5, 29.0], "elements": "O O O O Si O O Si Si Si O O Si O O O O Si Si O O O O O Si Si O Si O O O O O Si Si Si O Si Si Si Si O O O O O O Si O O O O O O O O O O Si Si Si O O Si O O Si O O O Si O O O Hf O O Hf O O O Hf O O Hf O Hf Hf O O O O Hf Hf Hf O O O Hf Hf O O O O O O O Hf Hf Hf Hf O O Hf Hf O O O O Hf O O Hf Hf O Hf O Hf O O O Hf O O O O O O Hf O O O O O O O Be O Be O O O Zr O O Zr Be O Zr O Zr O Be O", "tags": "01001011111001110110111010011010100000000111001001101010000100000110111021211212122221222112111221122222221111111222111112112112121212122222121111111111111111111111", "positions_angstrom": [[6.782, 2.084, 7.723], [2.623, 7.484, 13.651], [2.41, 1.189, 8.52], [6.141, 0.869, 5.483], [3.244, 6.513, 14.761], [6.708, 7.78, 6.751], [2.478, 10.245, 16.276], [0.993, 2.824, 11.49], [9.962, 4.851, 9.935], [8.546, 10.187, 11.628], [8.78, 3.81, 10.203], [4.824, 8.987, 5.604], [7.979, 6.825, 7.169], [5.152, 2.203, 12.256], [4.628, 6.15, 10.131], [2.356, 5.94, 15.952], [10.348, 5.186, 8.405], [2.257, 0.543, 9.965], [8.46, 7.445, 10.125], [9.706, 1.882, 8.125], [1.066, 1.413, 10.644], [6.956, 10.409, 11.937], [8.928, 8.755, 11.002], [5.014, 4.557, 7.92], [6.477, 1.461, 11.647], [10.426, 5.354, 6.789], [1.465, 5.712, 6.337], [8.791, 6.619, 14.751], [2.039, 9.46, 9.641], [2.702, 5.34, 8.615], [8.083, 5.26, 14.038], [10.083, 3.88, 6.233], [9.49, 6.285, 10.588], [9.359, 0.531, 8.96], [7.016, 2.098, 6.11], [4.957, 0.007, 6.211], [5.346, 5.989, 5.661], [6.513, 0.741, 8.58], [1.21, 9.049, 8.243], [5.143, 7.518, 6.271], [9.977, 2.309, 6.579], [6.896, 7.298, 10.49], [10.128, 2.715, 12.37], [4.074, 9.721, 14.204], [9.336, 6.486, 6.294], [7.905, 10.429, 8.598], [3.563, 0.922, 10.817], [2.366, 6.455, 7.488], [0.948, 1.643, 6.244], [6.069, 5.191, 15.898], [6.188, 1.369, 10.041], [7.331, 5.355, 7.359], [4.062, 5.16, 14.202], [8.602, 1.874, 5.77], [4.04, 3.558, 10.165], [1.222, 7.476, 8.033], [6.362, 3.542, 5.71], [3.753, 7.246, 7.134], [2.174, 0.802, 6.924], [5.646, 6.646, 11.288], [5.979, 4.816, 6.64], [10.334, 9.829, 8.518], [5.356, 10.391, 7.809], [4.13, 4.898, 9.236], [1.809, 9.721, 6.896], [5.043, 7.664, 12.452], [3.823, 2.459, 11.345], [3.577, 0.885, 6.103], [9.134, 0.781, 10.55], [6.158, 5.446, 12.222], [2.904, 0.265, 14.783], [8.545, 7.534, 8.489], [7.653, 5.566, 21.69], [9.376, 1.716, 19.742], [2.401, 6.685, 21.987], [4.055, 4.039, 17.379], [0.657, 1.809, 17.755], [9.403, 1.433, 21.988], [7.551, 6.819, 17.95], [7.651, 8.092, 21.498], [2.682, 9.301, 19.123], [4.151, 4.101, 23.087], [4.143, 2.844, 21.504], [5.901, 8.057, 23.45], [2.401, 1.436, 21.988], [9.294, 0.089, 13.037], [5.903, 6.683, 21.982], [4.15, 9.35, 23.085], [2.404, 5.251, 23.517], [8.003, 9.787, 18.404], [9.405, 7.237, 19.766], [0.648, 8.091, 21.501], [7.49, 8.169, 19.407], [2.205, 0.472, 18.088], [4.147, 2.923, 19.3], [5.904, 5.249, 23.511], [0.649, 2.842, 21.506], [4.2, 6.675, 17.931], [6.047, 0.342, 18.021], [5.902, 1.434, 21.987], [9.402, 2.806, 23.459], [2.399, 8.058, 23.456], [5.901, 10.498, 23.514], [2.402, 10.5, 23.515], [4.151, 0.319, 21.695], [7.651, 2.842, 21.503], [7.452, 7.555, 14.739], [9.443, 5.723, 18.088], [7.692, 3.012, 19.336], [0.62, 3.119, 19.358], [4.185, 8.008, 19.431], [5.862, 4.138, 19.311], [7.74, 2.291, 12.274], [0.651, 9.347, 23.086], [7.652, 9.346, 23.084], [9.402, 10.496, 23.515], [9.751, 10.183, 16.008], [2.402, 6.857, 19.849], [5.902, 6.844, 19.888], [9.416, 0.604, 17.727], [9.363, 4.308, 19.651], [7.652, 0.317, 21.697], [2.307, 5.594, 17.918], [5.929, 5.552, 17.871], [9.401, 8.055, 23.453], [0.821, 8.209, 19.414], [2.485, 4.15, 19.438], [7.653, 4.1, 23.083], [5.982, 1.669, 19.832], [9.401, 5.249, 23.513], [2.484, 2.914, 12.175], [0.652, 4.098, 23.09], [2.338, 1.666, 19.845], [5.9, 2.809, 23.455], [3.357, 1.824, 14.921], [0.652, 0.315, 21.696], [0.654, 5.564, 21.697], [2.4, 2.808, 23.46], [9.404, 6.683, 21.984], [4.143, 8.094, 21.501], [6.16, 2.745, 15.241], [4.151, 5.568, 21.696], [5.694, 9.348, 19.36], [9.266, 5.804, 16.078], [0.807, 4.193, 10.626], [0.581, 4.472, 17.81], [8.822, 3.004, 11.441], [9.976, 7.561, 14.182], [4.85, 9.002, 15.427], [1.591, 10.475, 13.874], [0.688, 6.978, 17.899], [0.319, 9.932, 18.633], [10.426, 9.508, 14.356], [7.856, 4.26, 17.635], [4.152, 1.335, 17.993], [6.071, 6.241, 14.067], [9.103, 1.886, 13.356], [7.622, 1.706, 17.675], [7.889, 3.77, 15.543], [8.989, 2.394, 14.802], [4.403, 3.47, 15.417], [4.607, 7.441, 15.191], [3.864, 8.362, 13.288], [5.519, 9.751, 16.538]]}, "structure_after_r2SCAN": {"cell_angstrom": [10.5, 10.5, 29.0], "elements": "O O O O Si O O Si Si Si O O Si O O O O Si Si O O O O O Si Si O Si O O O O O Si Si Si O Si Si Si Si O O O O O O Si O O O O O O O O O O Si Si Si O O Si O O Si O O O Si O O O Hf O O Hf O O O Hf O O Hf O Hf Hf O O O O Hf Hf Hf O O O Hf Hf O O O O O O O Hf Hf Hf Hf O O Hf Hf O O O O Hf O O Hf Hf O Hf O Hf O O O Hf O O O O O O Hf O O O O O O O Be O Be O O O Zr O O Zr Be O Zr O Zr O Be O", "tags": "01001011111001110110111010011010100000000111001001101010000100000110111021211212122221222112111221122222221111111222111112112112121212122222121111111111111111111111", "positions_angstrom": [[6.782, 2.084, 7.723], [2.813, 6.876, 13.569], [2.41, 1.189, 8.52], [6.141, 0.869, 5.483], [3.479, 5.888, 14.634], [6.708, 7.78, 6.751], [2.691, 9.636, 16.146], [1.067, 2.769, 11.482], [10.032, 4.809, 9.945], [8.593, 10.12, 11.589], [8.844, 3.806, 10.308], [4.824, 8.987, 5.604], [7.979, 6.825, 7.169], [5.205, 2.15, 12.272], [4.687, 6.111, 10.125], [2.646, 5.19, 15.807], [10.348, 5.186, 8.405], [2.306, 0.511, 9.955], [8.551, 7.377, 10.109], [9.706, 1.882, 8.125], [1.116, 1.347, 10.667], [7.013, 10.35, 11.925], [8.981, 8.681, 11.0], [5.014, 4.557, 7.92], [6.55, 1.418, 11.661], [10.426, 5.354, 6.789], [1.465, 5.712, 6.337], [9.021, 6.073, 14.626], [2.065, 9.435, 9.629], [2.702, 5.34, 8.615], [8.311, 4.743, 13.868], [10.083, 3.88, 6.233], [9.624, 6.27, 10.584], [9.359, 0.531, 8.96], [7.016, 2.098, 6.11], [4.957, 0.007, 6.211], [5.346, 5.989, 5.661], [6.513, 0.741, 8.58], [1.21, 9.049, 8.243], [5.143, 7.518, 6.271], [9.977, 2.309, 6.579], [7.008, 7.154, 10.477], [10.228, 2.638, 12.398], [4.24, 9.149, 14.112], [9.336, 6.486, 6.294], [7.905, 10.429, 8.598], [3.631, 0.896, 10.777], [2.366, 6.455, 7.488], [0.948, 1.643, 6.244], [6.298, 4.594, 15.748], [6.232, 1.358, 10.058], [7.331, 5.355, 7.359], [4.353, 4.6, 14.012], [8.602, 1.874, 5.77], [4.065, 3.547, 10.166], [1.222, 7.476, 8.033], [6.362, 3.542, 5.71], [3.753, 7.246, 7.134], [2.174, 0.802, 6.924], [5.819, 6.393, 11.237], [5.979, 4.816, 6.64], [10.334, 9.829, 8.518], [5.356, 10.391, 7.809], [4.13, 4.898, 9.236], [1.809, 9.721, 6.896], [5.262, 7.269, 12.502], [3.887, 2.425, 11.33], [3.577, 0.885, 6.103], [9.173, 0.735, 10.55], [6.389, 5.112, 12.021], [3.078, -0.309, 14.665], [8.545, 7.534, 8.489], [7.928, 4.832, 21.548], [9.648, 0.995, 19.618], [2.676, 5.951, 21.845], [4.338, 3.32, 17.238], [0.925, 1.1, 17.642], [9.678, 0.7, 21.846], [7.812, 6.126, 17.812], [7.926, 7.358, 21.356], [2.946, 8.548, 18.954], [4.426, 3.367, 22.945], [4.418, 2.111, 21.362], [6.176, 7.324, 23.308], [2.676, 0.702, 21.846], [9.439, -0.092, 12.968], [6.178, 5.95, 21.84], [4.425, 8.616, 22.943], [2.679, 4.517, 23.375], [8.278, 9.078, 18.278], [9.682, 6.503, 19.616], [0.923, 7.358, 21.359], [7.762, 7.454, 19.263], [2.464, -0.249, 17.985], [4.426, 2.193, 19.152], [6.179, 4.516, 23.369], [0.924, 2.108, 21.364], [4.465, 5.954, 17.799], [6.332, -0.367, 17.888], [6.177, 0.7, 21.845], [9.677, 2.072, 23.317], [2.674, 7.324, 23.314], [6.176, 9.764, 23.372], [2.677, 9.766, 23.373], [4.426, -0.415, 21.553], [7.926, 2.108, 21.361], [7.677, 7.001, 14.694], [9.724, 5.03, 17.938], [7.957, 2.299, 19.196], [0.887, 2.405, 19.219], [4.454, 7.274, 19.292], [6.136, 3.411, 19.178], [7.815, 2.204, 12.326], [0.926, 8.613, 22.944], [7.927, 8.612, 22.942], [9.677, 9.763, 23.373], [9.985, 9.569, 15.843], [2.674, 6.117, 19.713], [6.175, 6.109, 19.746], [9.683, -0.092, 17.609], [9.621, 3.591, 19.495], [7.927, -0.417, 21.555], [2.59, 4.861, 17.776], [6.199, 4.846, 17.746], [9.676, 7.321, 23.311], [1.098, 7.482, 19.265], [2.761, 3.416, 19.287], [7.928, 3.366, 22.942], [6.262, 0.941, 19.704], [9.675, 4.515, 23.371], [2.55, 2.85, 12.181], [0.927, 3.364, 22.948], [2.605, 0.944, 19.72], [6.175, 2.075, 23.313], [3.562, 1.238, 14.778], [0.927, -0.419, 21.554], [0.928, 4.83, 21.555], [2.675, 2.075, 23.318], [9.678, 5.949, 21.842], [4.418, 7.36, 21.359], [6.405, 2.128, 15.129], [4.426, 4.834, 21.554], [5.961, 8.604, 19.186], [9.505, 5.209, 15.928], [0.881, 4.126, 10.603], [0.846, 3.764, 17.673], [8.865, 3.057, 11.593], [10.17, 7.047, 14.028], [5.03, 8.406, 15.308], [1.756, 9.913, 13.75], [0.978, 6.264, 17.749], [0.581, 9.206, 18.491], [10.525, 9.027, 14.11], [8.101, 3.588, 17.486], [4.42, 0.593, 17.898], [6.294, 5.736, 13.938], [9.408, 1.578, 13.32], [7.898, 1.006, 17.562], [8.103, 3.241, 15.395], [9.326, 1.923, 14.799], [4.653, 2.875, 15.219], [4.794, 6.844, 15.128], [3.996, 7.825, 13.236], [5.784, 9.116, 16.381]]}, "run_times": ["melt and quench of 2 cells with the learned potential PET-MAD, 64 runs (164 atoms): 2,131 to 5,766 s each on 4 vCPUs (AMD EPYC, Intel Xeon).", "r²SCAN relaxation, 128 runs (164 atoms): 101 to 643 s each on 16 vCPUs (AMD EPYC, Intel Xeon).", "HSE06 single point, 4 runs (164 atoms): 531 to 794 s each on 16 vCPUs (AMD EPYC, Intel Xeon)."]}